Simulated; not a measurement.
{"formula": "FeF3", "space_group": "Pm-3m", "property": "altermagnetism and spin splitting", "method": {"name": "r²SCAN+U (U = 2.5 eV on Fe)", "program": "dft", "known_error": "Its classing of a given order agreed with a second analysis for all 137 antiferromagnets in our tests, so it is as sure as the calculated order and structure."}, "notes": ["In the calculated order, spins are opposed in all of the Fe–Fe pairs at 3.85 Å and in none at 5.45 Å. The real crystal's pattern can be another.", "The remaining notes are on the crystal's structure and ground state.", "In our tests on five chlorides and bromides, the gap in r²SCAN with a U was up to 1.5 eV too narrow. We have tested no fluoride, whose gap may be several eV too narrow.", "r²SCAN+U can choose the wrong magnetic order, or give one to a crystal that really has none."], "values": {"is_altermagnet": false, "largest_spin_moment_within_a_sphere_μB": 4.08}, "measured": ["Measured on FeF3 (pyrochlore, Fd-3m): ordered moment 3.32 μB (for Fe, neutron diffraction)."], "structure": {"cell": {"a": 3.855}, "sites": [["Fe", "1a", 0, 0, 0], ["F", "3d", 0.5, 0, 0]], "relaxed_in": "r²SCAN+U (U = 2.5 eV on Fe)", "starting_structure": "a calculated one from the Materials Project"}, "ground_state": {"method": "r²SCAN+U", "program": "dft", "energy_above_hull_meV_per_atom": 9, "magnetic_order": "antiferromagnetic"}, "notes_on_the_results": {"notes": ["It isn't an altermagnet, since a translation takes one spin's atoms to the other's, which makes the two spins' bands the same at every k-point. None of the orders that were searched is one.", "The remaining notes are on the crystal's structure and ground state.", "The crystal's relaxation began in space group P321 with 12 atoms in the primitive cell, and ended within 0.03 Å of the higher symmetry of space group Pm-3m.", "The crystal lies 9 meV per atom above another structure of this formula, a measured one (COD 1000476) in space group R-3c."]}}